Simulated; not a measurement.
{"formula": "Cu2SnS3", "space_group": "Cc", "property": "the optical frequencies, with the atoms that move in each", "method": {"name": "lattice dynamics at Γ, starting from the crystal as relaxed in PBEsol", "program": "our DFT code", "run_in": "PBEsol", "as_run": ["Our DFT code calculated the vibrations at Γ by perturbation theory in PBEsol, for the relaxed crystal."], "in_general": "The harmonic frequencies at the zone centre of the primitive cell are calculated in the ground state's own method and magnetic order, for a metal or an insulator. They leave out the longitudinal shift, anharmonicity and the rest of the zone, so they can't show that a crystal is stable. Against 15 or more crystals' measurements, r²SCAN's and HSE06's highest frequency was typically 2 or 3% off, more if soft. Our DFT code gives the force constants, or VASP the forces on displaced atoms, from which our own scripts take them. The scripts impose the crystal's symmetry and the acoustic sum rule, and find the modes."}, "notes": ["Our DFT code calculated the vibrations at Γ by perturbation theory in PBEsol, for the relaxed crystal."], "values": {"lowest_optical_vibration_at_Γ_in_cm⁻¹": 55, "highest_vibration_at_Γ_without_the_longitudinal_shift_in_cm⁻¹": 347}, "structure": {"cell": {"a": 6.592, "b": 11.413, "c": 6.615, "beta": 109.68}, "sites": [["Cu", "4a", 0, 0.0814, 0], ["Cu", "4a", 0.0095, 0.2482, 0.4996], ["Sn", "4a", 0.0205, 0.407, 0.0175], ["S", "4a", 0.3677, 0.0927, 0.1141], ["S", "4a", 0.3738, 0.2631, 0.6367], ["S", "4a", 0.4102, 0.4154, 0.1368]], "relaxed_in": "PBEsol", "starting_structure": "a measured one from the Crystallography Open Database"}, "notes_on_the_results": {"notes": ["Optical vibrations at Γ in cm⁻¹, each with the element that has the largest share of its kinetic energy: 55 (44% Cu), 58 (45% Cu), 66 (72% Cu), 74 (56% Cu), 76 (46% Cu), 81 (59% Cu), 89 (60% Cu), 91 (57% Cu), 94 (54% Cu), 95 (53% Cu), 139 (54% Cu), 139 (77% Cu), 150 (84% Cu), 153 (84% Cu), 154 (91% Cu), 243 (76% S), 246 (77% S), 249 (74% S), 259 (78% S), 262 (80% S), 270 (94% S), 279 (84% S), 281 (90% S), 286 (94% S), 288 (91% S), 288 (82% S), 292 (90% S), 296 (88% S), 311 (97% S), 325 (86% S), 328 (88% S), 342 (81% S), 347 (82% S).", "Each element's frequency in cm⁻¹, if one of its atoms moved in every primitive cell, all in step, with the other atoms held, as a root mean square over sites and directions: Cu 138, Sn 157 and S 270. The root mean square of all the frequencies at Γ, with the three acoustic ones as zero, is 216 cm⁻¹."]}, "run_times": {"this_calculation": ["Our DFT code, PBEsol DFPT Γ-point phonons with their ground state (12 atoms, 448 k-points): 17 min on 16 vCPUs (AMD EPYC)."]}}